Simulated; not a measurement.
{"formula": "Cs4Y3NpTe8", "space_group": "R-3m", "property": "Mössbauer parameters", "of": {"nucleus": "237Np"}, "method": {"name": "r²SCAN+rVV10", "program": "dft", "known_error": "In our tests its isomer shifts missed 6 measured ones by 6 mm/s on average, of a range of 92."}, "notes": ["The parameters are for atoms at rest. They are calculated with harder PAW data than usual. Velocities are for the γ ray of 59.54 keV. The coupling is eQVzz, for the ground level's tabulated quadrupole moment Q of +3886 mb (Stone, IAEA, INDC(NDS)-0833, 2021).", "The isomer shift is against NpAl₂, from the density at the nucleus by a straight line that is fitted to the measured shifts of 6 sites. So few sites, of which only one is in a metal, make the known error itself unsure. The one of Np(VI) was missed by 16 mm/s when it was left out of the fit. We haven't compared this nucleus's calculated couplings with measured ones.", "Spin–orbit coupling is left out, which can move the gradients at and beside Np and Te. In our tests it moved some heavy elements' by next to nothing, and Bi's in Bi₂Se₃ by over half.", "The gradients are those of the magnetic state, whose order, uneven filling of the orbitals or slight distortion can give a site a gradient or an asymmetry that the structure's symmetry forbids.", "The remaining notes are on the crystal's structure and ground state.", "A partly filled 5f shell has several states in r²SCAN, and a calculation can end in one that is up to 0.1 eV per atom above the lowest, with another gap and another ranking of the magnetic orders.", "The ground state's moments on neptunium are the spins alone, without the orbital moments that spin–orbit coupling brings. The real moments on neptunium, and their order, may be quite different, or they may vanish.", "The ground state's two gaps alone don't show whether spin–orbit coupling has inverted the bands.", "With moments on an open 5f shell, the gap in r²SCAN+rVV10 was typically one to two thirds of HSE06's in our tests, both without spin–orbit coupling, which may narrow them.", "With spin–orbit coupling a gap in r²SCAN+rVV10 is usually too narrow, unless the bands are inverted, so it needn't be nearer the real one than the gap without.", "r²SCAN+rVV10 can choose the wrong magnetic order, or give one to a crystal that really has none."], "caution": "The crystal's structure or ground state is in some doubt; see the notes after the results.", "values": {"sites": {"Np": {"isomer_shift_mm_per_s": 24, "quadrupole_coupling_mm_per_s": null}}}, "structure": {"cell": {"a": 9.103, "c": 26.387}, "sites": [["Cs", "3a", 0, 0, 0], ["Cs", "9e", 0.5, 0, 0], ["Y", "9d", 0.5, 0, 0.5], ["Np", "3b", 0, 0, 0.5], ["Te", "6c", 0, 0, 0.2304], ["Te", "18h", 0.1643, 0.8357, 0.1025]], "relaxed_in": "r²SCAN+rVV10", "starting_structure": "a calculated one from the Alexandria database"}, "ground_state": {"method": "r²SCAN+rVV10", "program": "dft", "energy_above_hull_meV_per_atom": 0, "magnetic_order": "ferromagnetic", "kind_of_order_is_decided_in_this_method": false}, "notes_on_the_results": {"notes": ["At Np the calculation gives a quadrupole coupling eQVzz of +13.63 mm/s, from Vzz = +6.97 at 83° to its shortest bond (to Te) and η = 0.49, with Vzz in 10²¹ V/m².", "No quadrupole coupling is given as a value, since the f shell may be partly filled, and this calculation can't be relied on for which of its orbitals are filled.", "No hyperfine field is given, since at Np it usually comes mostly from the 5f electrons' orbital moment, which needs spin–orbit coupling.", "The remaining notes are on the crystal's structure and ground state.", "The magnetic order is undecided, since the orders that were compared may have ended in different structures or states.", "Its orbitals stay ordered only under a strain of 1.5%, more than they cause, so that was kept, and its energy is a little above its minimum.", "A distortion to a lower symmetry strains the crystal by up to 1.1%, which is averaged out in the structure that is given."]}, "run_times": {"this_property": ["r²SCAN+rVV10 single point with electric field gradients (16 atoms, 64 k-points, spin-polarised, 800 eV cutoff): 15 min on 16 vCPUs (Intel Xeon)."]}}